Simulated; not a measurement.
{"formula": "AgCdVO4", "space_group": "Pnma", "property": "electric field gradients and quadrupole couplings", "method": {"name": "r²SCAN", "program": "dft", "known_error": "In our tests on 74 crystals, 83 quadrupole couplings of various elements lay typically 10% from the measured ones, and within 25% four times in five, though small ones can be far off."}, "notes": ["The gradients are for atoms at rest. Vzz is the tensor's principal value of largest size. A coupling is the size of eQVzz/h, for the isotope's tabulated quadrupole moment Q (Stone, IAEA, INDC(NDS)-0833, 2021). A site's number counts its element's sites in the structure's order.", "The remaining notes are on the crystal's structure and ground state.", "r²SCAN puts Cu's and Ag's filled d levels too high, so such a compound's gap is typically 0.8 to 1.5 eV too narrow, and can close."], "values": {"sites": {"Ag": {"Vzz_1e21_V_per_m2": 7.96, "asymmetry": 0.51}, "Cd": {"Vzz_1e21_V_per_m2": 7.74, "asymmetry": 0.56}, "V": {"Vzz_1e21_V_per_m2": -2.37, "asymmetry": 0.37, "Vzz_axis": "at 80° to its shortest bond (to O)", "isotope": "51V", "quadrupole_coupling_size_MHz": 2.98, "highest_NQR_line_MHz": 0.629}, "O1": {"Vzz_1e21_V_per_m2": 1.93, "asymmetry": 0.08, "isotope": "17O", "quadrupole_coupling_size_MHz": 1.19, "highest_NQR_line_MHz": 0.357}, "O2": {"Vzz_1e21_V_per_m2": 1.45, "asymmetry": 0.67, "isotope": "17O", "quadrupole_coupling_size_MHz": 0.895, "highest_NQR_line_MHz": 0.25}, "O3": {"Vzz_1e21_V_per_m2": -2.82, "asymmetry": 0.23, "isotope": "17O", "quadrupole_coupling_size_MHz": 1.75, "highest_NQR_line_MHz": 0.518}}}, "structure": {"cell": {"a": 9.849, "b": 6.988, "c": 5.445}, "sites": [["Ag", "4c", 0.1496, 0.25, 0.4962], ["Cd", "4a", 0, 0, 0], ["V", "4c", 0.3217, 0.25, 0.0106], ["O", "4c", 0.1442, 0.25, 0.0556], ["O", "4c", 0.3744, 0.25, 0.706], ["O", "8d", 0.117, 0.5536, 0.6545]], "relaxed_in": "r²SCAN", "starting_structure": "a measured one from the Crystallography Open Database"}, "ground_state": {"method": "r²SCAN", "program": "dft", "energy_above_hull_meV_per_atom": 0, "magnetic_order": "none"}, "notes_on_the_results": {"notes": ["By Löwdin's projections, V's d orbitals hold 3.29 electrons, and dxy + dx²−y² − (dxz + dyz)/2 − dz² is −0.01, with z along the axis of Vzz. These counts move charge from anions to cations, so they compare only between sites with like neighbours, and to about 0.03 electron. A positive imbalance makes Vzz more positive, but uneven p orbitals, which aren't counted, often outweigh it."]}, "run_times": {"this_property": ["r²SCAN single point with electric field gradients (28 atoms, 108 k-points): 16 s on 16 vCPUs (AMD EPYC).", "r²SCAN single point (28 atoms, 108 k-points): 16 s on 16 vCPUs (AMD EPYC).", "Together these used 8.5 vCPU-minutes."]}}